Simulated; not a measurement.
{"formula": "CaSc2Se3", "space_group": "Immm", "property": "optical response and colour of a metal", "method": {"name": "r²SCAN", "program": "dft", "known_error": "In our tests on 21 metals, its reflectance near 633 nm missed the measured one by 4 percentage points in the median, but by 19 to 28 in copper, TiN and AuAl₂, and in an earlier test by 38 in VN."}, "notes": ["The spectrum is that of independent particles, without local fields or spin–orbit coupling. The free electrons' damping isn't calculated, but taken as 0.1 eV. The transitions between bands are smeared by 0.1 eV, and their lifetimes, which would smooth peaks and dips, are left out.", "A reflectance is a flat surface's at normal incidence, and the colour is that of its mirror reflection in daylight. They and ε are means over polarisations. The film is free-standing and has that mean ε, and the sunlight is AM1.5G. The sphere is far smaller than the wavelength, and a value for a range is a mean over photon energy. The dip is the lowest clear local minimum from 390 to 750 nm, and its place is only rough.", "The lowest plasmon is taken as the first energy at which ε₁ rises through zero with an ε₂ under 2, or under 5 if that zero is sharp. The strongest peak of energy loss can lie far higher."], "values": {"unscreened_plasma_energy_of_free_electrons_eV": 4.33, "least_unscreened_plasma_energy_over_polarisations_eV": 3.79, "polarisation_of_plasmon_and_onset": "along a", "lowest_plasmon_eV": 2.03, "interband_onset_eV": null, "width_of_clear_window_above_plasmon_eV": 0.0, "reflectance_percent": {"450 nm": 12, "550 nm": 7, "633 nm": 24, "650 nm": 29}, "permittivity_at_633_nm": {"ε1": -0.2, "ε2": 1.8}, "dip_in_reflectance": {"wavelength_nm": 540, "reflectance_percent": 6}, "interband_ε2": {"0.5 eV": 5.1, "0.75 eV": 18, "1 eV": 6.5, "1.25 eV": 3.1, "1.5 eV": 2.2, "2 eV": 1.4, "3 eV": 1.4, "5 eV": 7.4}, "plasmonic_quality_−ε1/ε2_at_633_nm": 0.11, "colour_CIELAB": {"L*": 38, "a*": 27, "b*": -5, "C*": 28}, "sunlight_absorbed_by_an_opaque_piece_percent": 53, "daylight_through_a_10_nm_film_percent": 86, "width_of_hyperbolic_range_eV": 0.0, "absorption_of_a_small_sphere_in_water_um2_per_um3": {"400 to 700 nm": 14, "700 to 1350 nm": 28}, "mean_interband_ε2_from_800_to_2500_nm": 7.1}, "structure": {"cell": {"a": 3.943, "b": 5.621, "c": 11.869}, "sites": [["Ca", "2a", 0, 0, 0], ["Sc", "4i", 0, 0, 0.3393], ["Se", "2d", 0.5, 0, 0.5], ["Se", "4j", 0.5, 0, 0.1765]], "relaxed_in": "r²SCAN", "starting_structure": "a calculated one from the Alexandria database"}, "ground_state": {"method": "r²SCAN", "program": "dft", "energy_above_hull_meV_per_atom": 67, "magnetic_order": "none"}, "notes_on_the_results": {"notes": ["The free electrons' plasma energy is 4.33 eV (4.7 along a, 4.4 along b and 3.8 along c). The plasmon is given for light polarised along a, where the crystal conducts best. With the transitions between bands, the lowest plasmon lies at 2.03 eV, where that polarisation's ε₁ rises through zero and ε₂, with the free electrons' part, is 1.5. By axis, the lowest plasmons are: 2.03 eV along a, none under 8 eV (a zero at 1.83 eV is too damped) along b and 2.09 eV (a zero at 0.61 eV is too damped) along c.", "Up to 8 eV, the mean ε₂ of the transitions between bands has local peaks of 19 at 0.8 eV, 7.9 at 4.7 eV and 7.4 at 6.9 eV. For light polarised along a, the ε₂ of the transitions between bands is already over 1 at 0.3 eV, the lowest energy that is looked at, so no onset is given. But it falls under 1 higher up. Counting only energies below 5 eV, it stays there longest from 2.23 eV, and that stretch ends at 2.93 eV. It is over 1 at the plasmon, so no clear window, in which it would stay under 1, opens there.", "At 633 nm, by axis, ε is −0.43 + 1.6i along a, 0.75 + 1.8i along b and −0.91 + 1.9i along c. Depending on the polarisation, it reflects 26% along a, 12% along b and 34% along c, a contrast of 22 points.", "Between 0.5 and 5 eV, a small sphere of it in water absorbs with its most prominent peak at 1.66 eV, where its cross-section for each volume is 63 μm² per μm³ and ε is −2.9 + 1.9i for the polarisation that absorbs most. The sphere's plasmon needs ε₁ near −3.5 and a small ε₂.", "From 6.97 eV to 7.87 eV, ε₁ is negative for one polarisation and positive for another, and that is the widest of several such stretches. But to count as hyperbolic it has to be larger in size than ε₂ in both, and no such range is 0.05 eV wide. Within that stretch it comes nearest at 7.75 eV, where ε is −0.74 + 5.6i along a, 0.95 + 7.0i along b and −0.28 + 6.0i along c."]}, "run_times": {"this_property": ["r²SCAN single point with independent-particle optics (6 atoms, 480 k-points, 240-point k-mesh for the optics, 95 bands, k·p interpolation between the k-points): 63 s on 4 vCPUs (AMD EPYC)."]}}